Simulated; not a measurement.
{"series": "On amorphous HfF₄, one Hf atom takes one Cl after another", "what_changes": "their number", "about": "These values are gathered from the members' own records, and the series may have further members that aren't given here. A pair of members is compared in the methods that have both. The methods disagree on it if two put it in opposite orders, each by more than any stated margin, and it's otherwise too close to tell if one is within that margin. Signs are counted likewise. A percentage is null where the mean size is within the margin. Agreement between methods doesn't show that they're right.", "quantities": [{"quantity": "the energy to take up the last ligand from its acid, in eV", "methods_and_checks": ["A model of a step in thermal atomic layer etching. Materials and reagents are varied systematically, so this pair needn't be a known or workable etch. Each value is the energy of its equation's right side less the left, so a large positive one is a very unfavourable step. What isn't in square brackets is a gas. Each gas is the one written molecule, though some would condense or form dimers, as those of Al and Ga do strongly. Plane-wave PAW DFT, with no zero-point terms. Learned potentials proposed the structures, r²SCAN+rVV10 converged them, and any other method is a single point on those. RPBE has no dispersion term, so can put a state that dispersion binds, as it does a large adsorbed molecule, far too high. This sort missed our check against the temperatures at which chlorosilanes and TiCl₄ begin to etch fluoride powders, which tests only an order. Over 17 cases, the energy of an atom's whole removal from one flat face in r²SCAN+rVV10 put 28 of 38 like pairs (74%) in the measured order, where the mark was 75% and chance gives 50%. Those cases rest on seven slabs, and no other ligand or sort of surface was tested. With two or more ligands on the atom, one search alone can miss a far lower form. "], "members": [{"member": "1", "note": "[surface] + HCl → [Hf with 1 Cl] + HF. Its own record lists a doubt.", "r²SCAN+rVV10": 0.19, "HSE06-D3(BJ)": 0.1, "rev-vdW-DF2": 0.21, "RPBE": 0.33, "ωB97M-V": 0.17}, {"member": "2", "note": "[Hf with 1 Cl] + HCl → [Hf with 2 Cl] + HF. Its own record lists a doubt.", "r²SCAN+rVV10": 0.25, "HSE06-D3(BJ)": 0.15, "rev-vdW-DF2": 0.26, "RPBE": 0.41, "ωB97M-V": 0.23}, {"member": "3", "note": "[Hf with 2 Cl] + HCl → [Hf with 3 Cl] + HF. Its own record lists a doubt.", "r²SCAN+rVV10": 0.43, "HSE06-D3(BJ)": 0.31, "rev-vdW-DF2": 0.41, "RPBE": 0.53, "ωB97M-V": 0.43}, {"member": "4", "note": "[Hf with 3 Cl] + HCl → [Hf with 4 Cl] + HF. By a learned potential, the surface with 4 Cl on its Hf atom and 4 F fewer is metastable by about 0.6 eV. Its own record lists a doubt.", "r²SCAN+rVV10": 0.81, "HSE06-D3(BJ)": 0.69, "rev-vdW-DF2": 0.73, "RPBE": 0.88, "ωB97M-V": 0.78}], "agreement": {"margin": 0.03, "all methods but RPBE": {"on_each_member's_sign": {"agree": 4, "disagree": 0}, "on_each_pair's_order": {"agree": 6, "disagree": 0}}, "all methods": {"on_each_member's_sign": {"agree": 4, "disagree": 0}, "on_each_pair's_order": {"agree": 6, "disagree": 0}}, "HSE06-D3(BJ) against r²SCAN+rVV10": {"on_each_member's_sign": {"agree": 4, "disagree": 0}, "on_each_pair's_order": {"agree": 6, "disagree": 0}, "mean_difference": -0.108, "mean_absolute_difference_as_percent_of_the_mean_size": 25.6, "mean_absolute_difference_in_changes_between_members_as_percent_of_their_mean_size": 5.4}, "rev-vdW-DF2 against r²SCAN+rVV10": {"on_each_member's_sign": {"agree": 4, "disagree": 0}, "on_each_pair's_order": {"agree": 6, "disagree": 0}, "mean_difference": -0.0175, "mean_absolute_difference_as_percent_of_the_mean_size": 7.7, "mean_absolute_difference_in_changes_between_members_as_percent_of_their_mean_size": 16.2}, "ωB97M-V against r²SCAN+rVV10": {"on_each_member's_sign": {"agree": 4, "disagree": 0}, "on_each_pair's_order": {"agree": 6, "disagree": 0}, "mean_difference": -0.0175, "mean_absolute_difference_as_percent_of_the_mean_size": 4.2, "mean_absolute_difference_in_changes_between_members_as_percent_of_their_mean_size": 4.4}, "RPBE against r²SCAN+rVV10": {"on_each_member's_sign": {"agree": 4, "disagree": 0}, "on_each_pair's_order": {"agree": 6, "disagree": 0}, "mean_difference": 0.117, "mean_absolute_difference_as_percent_of_the_mean_size": 28.0, "mean_absolute_difference_in_changes_between_members_as_percent_of_their_mean_size": 15.2}}}, {"quantity": "the energy for the atom to leave with its ligands, in eV", "methods_and_checks": ["A model of a step in thermal atomic layer etching. Materials and reagents are varied systematically, so this pair needn't be a known or workable etch. Each value is the energy of its equation's right side less the left, so a large positive one is a very unfavourable step. What isn't in square brackets is a gas. Each gas is the one written molecule, though some would condense or form dimers, as those of Al and Ga do strongly. Plane-wave PAW DFT, with no zero-point terms. Learned potentials proposed the structures, r²SCAN+rVV10 converged them, and any other method is a single point on those. RPBE has no dispersion term, so can put a state that dispersion binds, as it does a large adsorbed molecule, far too high. This sort missed our check against the temperatures at which chlorosilanes and TiCl₄ begin to etch fluoride powders, which tests only an order. Over 17 cases, the energy of an atom's whole removal from one flat face in r²SCAN+rVV10 put 28 of 38 like pairs (74%) in the measured order, where the mark was 75% and chance gives 50%. Those cases rest on seven slabs, and no other ligand or sort of surface was tested. With two or more ligands on the atom, one search alone can miss a far lower form. "], "members": [{"member": "1", "note": "[Hf with 1 Cl] → [vacancy] + HfF₃Cl. Its own record lists a doubt.", "r²SCAN+rVV10": 2.99, "HSE06-D3(BJ)": 2.75, "rev-vdW-DF2": 2.22, "ωB97M-V": 3.06}, {"member": "2", "note": "[Hf with 2 Cl] → [vacancy] + HfF₂Cl₂. Its own record lists a doubt.", "r²SCAN+rVV10": 2.93, "HSE06-D3(BJ)": 2.73, "rev-vdW-DF2": 2.17, "RPBE": 0.4, "ωB97M-V": 3.02}, {"member": "3", "note": "[Hf with 3 Cl] → [vacancy] + HfFCl₃. Its own record lists a doubt.", "r²SCAN+rVV10": 2.69, "HSE06-D3(BJ)": 2.54, "rev-vdW-DF2": 1.97, "RPBE": 0.1, "ωB97M-V": 2.78}, {"member": "4", "note": "[Hf with 4 Cl] → [vacancy] + HfCl₄. By a learned potential, the surface with 4 Cl on its Hf atom and 4 F fewer is metastable by about 0.6 eV. Its own record lists a doubt.", "r²SCAN+rVV10": 2.08, "HSE06-D3(BJ)": 1.97, "rev-vdW-DF2": 1.45, "ωB97M-V": 2.2}]}, {"quantity": "the energy of the whole removal from this site, in eV", "methods_and_checks": ["A model of a step in thermal atomic layer etching. Materials and reagents are varied systematically, so this pair needn't be a known or workable etch. Each value is the energy of its equation's right side less the left, so a large positive one is a very unfavourable step. What isn't in square brackets is a gas. Each gas is the one written molecule, though some would condense or form dimers, as those of Al and Ga do strongly. Plane-wave PAW DFT, with no zero-point terms. Learned potentials proposed the structures, r²SCAN+rVV10 converged them, and any other method is a single point on those. RPBE has no dispersion term, so can put a state that dispersion binds, as it does a large adsorbed molecule, far too high. This sort missed our check against the temperatures at which chlorosilanes and TiCl₄ begin to etch fluoride powders, which tests only an order. Over 17 cases, the energy of an atom's whole removal from one flat face in r²SCAN+rVV10 put 28 of 38 like pairs (74%) in the measured order, where the mark was 75% and chance gives 50%. Those cases rest on seven slabs, and no other ligand or sort of surface was tested. With two or more ligands on the atom, one search alone can miss a far lower form. "], "members": [{"member": "1", "note": "[surface] + HCl → [vacancy] + HfF₃Cl + HF. Its own record lists a doubt.", "r²SCAN+rVV10": 3.18, "HSE06-D3(BJ)": 2.85, "rev-vdW-DF2": 2.43, "ωB97M-V": 3.23}, {"member": "2", "note": "[surface] + 2 HCl → [vacancy] + HfF₂Cl₂ + 2 HF. Its own record lists a doubt.", "r²SCAN+rVV10": 3.36, "HSE06-D3(BJ)": 2.97, "rev-vdW-DF2": 2.65, "RPBE": 1.14, "ωB97M-V": 3.42}, {"member": "3", "note": "[surface] + 3 HCl → [vacancy] + HfFCl₃ + 3 HF. Its own record lists a doubt.", "r²SCAN+rVV10": 3.56, "HSE06-D3(BJ)": 3.1, "rev-vdW-DF2": 2.86, "RPBE": 1.37, "ωB97M-V": 3.61}, {"member": "4", "note": "[surface] + 4 HCl → [vacancy] + HfCl₄ + 4 HF. Its own record lists a doubt.", "r²SCAN+rVV10": 3.76, "HSE06-D3(BJ)": 3.22, "rev-vdW-DF2": 3.06, "RPBE": 1.61, "ωB97M-V": 3.81}]}, {"quantity": "the energy to take up the last ligand from another reagent, in eV", "methods_and_checks": ["A model of a step in thermal atomic layer etching. Materials and reagents are varied systematically, so this pair needn't be a known or workable etch. Each value is the energy of its equation's right side less the left, so a large positive one is a very unfavourable step. What isn't in square brackets is a gas. Each gas is the one written molecule, though some would condense or form dimers, as those of Al and Ga do strongly. Plane-wave PAW DFT, with no zero-point terms. Learned potentials proposed the structures, r²SCAN+rVV10 converged them, and any other method is a single point on those. RPBE has no dispersion term, so can put a state that dispersion binds, as it does a large adsorbed molecule, far too high. This sort missed our check against the temperatures at which chlorosilanes and TiCl₄ begin to etch fluoride powders, which tests only an order. Over 17 cases, the energy of an atom's whole removal from one flat face in r²SCAN+rVV10 put 28 of 38 like pairs (74%) in the measured order, where the mark was 75% and chance gives 50%. Those cases rest on seven slabs, and no other ligand or sort of surface was tested. With two or more ligands on the atom, one search alone can miss a far lower form. "], "members": [{"member": "1", "note": "[surface] + SiCl₄ → [Hf with 1 Cl] + SiFCl₃. Its own record lists a doubt.", "r²SCAN+rVV10": -0.36, "HSE06-D3(BJ)": -0.33, "rev-vdW-DF2": -0.26, "RPBE": -0.13, "ωB97M-V": -0.35}, {"member": "2", "note": "[Hf with 1 Cl] + SiCl₄ → [Hf with 2 Cl] + SiFCl₃. Its own record lists a doubt.", "r²SCAN+rVV10": -0.29, "HSE06-D3(BJ)": -0.29, "RPBE": -0.05, "ωB97M-V": -0.3}, {"member": "3", "note": "[Hf with 2 Cl] + SiCl₄ → [Hf with 3 Cl] + SiFCl₃. Its own record lists a doubt.", "r²SCAN+rVV10": -0.11, "HSE06-D3(BJ)": -0.12, "rev-vdW-DF2": -0.07, "RPBE": 0.07, "ωB97M-V": -0.1}, {"member": "4", "note": "[Hf with 3 Cl] + SiCl₄ → [Hf with 4 Cl] + SiFCl₃. By a learned potential, the surface with 4 Cl on its Hf atom and 4 F fewer is metastable by about 0.6 eV. Its own record lists a doubt.", "r²SCAN+rVV10": 0.26, "HSE06-D3(BJ)": 0.26, "rev-vdW-DF2": 0.25, "RPBE": 0.42, "ωB97M-V": 0.26}]}, {"quantity": "the energy of the whole removal from this site by that reagent, in eV", "methods_and_checks": ["A model of a step in thermal atomic layer etching. Materials and reagents are varied systematically, so this pair needn't be a known or workable etch. Each value is the energy of its equation's right side less the left, so a large positive one is a very unfavourable step. What isn't in square brackets is a gas. Each gas is the one written molecule, though some would condense or form dimers, as those of Al and Ga do strongly. Plane-wave PAW DFT, with no zero-point terms. Learned potentials proposed the structures, r²SCAN+rVV10 converged them, and any other method is a single point on those. RPBE has no dispersion term, so can put a state that dispersion binds, as it does a large adsorbed molecule, far too high. This sort missed our check against the temperatures at which chlorosilanes and TiCl₄ begin to etch fluoride powders, which tests only an order. Over 17 cases, the energy of an atom's whole removal from one flat face in r²SCAN+rVV10 put 28 of 38 like pairs (74%) in the measured order, where the mark was 75% and chance gives 50%. Those cases rest on seven slabs, and no other ligand or sort of surface was tested. With two or more ligands on the atom, one search alone can miss a far lower form. "], "members": [{"member": "1", "note": "[surface] + SiCl₄ → [vacancy] + HfF₃Cl + SiFCl₃. Its own record lists a doubt.", "r²SCAN+rVV10": 2.63, "HSE06-D3(BJ)": 2.41, "rev-vdW-DF2": 1.95, "ωB97M-V": 2.71}, {"member": "2", "note": "[surface] + 2 SiCl₄ → [vacancy] + HfF₂Cl₂ + 2 SiFCl₃. Its own record lists a doubt.", "r²SCAN+rVV10": 2.28, "HSE06-D3(BJ)": 2.1, "rev-vdW-DF2": 1.69, "ωB97M-V": 2.37}, {"member": "3", "note": "[surface] + 3 SiCl₄ → [vacancy] + HfFCl₃ + 3 SiFCl₃. Its own record lists a doubt.", "r²SCAN+rVV10": 1.93, "HSE06-D3(BJ)": 1.79, "rev-vdW-DF2": 1.42, "RPBE": -0.01, "ωB97M-V": 2.05}, {"member": "4", "note": "[surface] + 4 SiCl₄ → [vacancy] + HfCl₄ + 4 SiFCl₃. Its own record lists a doubt.", "r²SCAN+rVV10": 1.59, "HSE06-D3(BJ)": 1.48, "rev-vdW-DF2": 1.15, "ωB97M-V": 1.72}]}]}